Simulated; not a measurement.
{"formula": "TbAgAs2", "space_group": "Pnma", "property": "vacancy", "of": {"defect": "Ag vacancy", "charge": 0}, "method": {"name": "r²SCAN supercell, relaxed in a fixed cell", "program": "our DFT code", "known_error": "In 25 pure metals the vacancy's energy was 0.3 eV from the measured one on average and up to 1.1 eV off; no alloy or metallic compound was checked, and of magnetic compounds only two oxides, whose O vacancies were 0.3 and 0.9 eV too high."}, "notes": ["It is in a supercell of 80 atoms that repeats every 8.9 Å.", "The 4f electrons of Tb are held in the core, so their moments are left out, and their number can't change beside a vacancy.", "The remaining notes are on the crystal's structure and ground state.", "Tb is calculated as trivalent, with its 4f electrons held in the core, so their moment and levels are left out. Its PAW file is pslibrary's, regenerated with an added f projector that was set by agreement with VASP."], "caution": "Some of these results are doubtful; see the notes after them.", "structure": {"cell": {"a": 21.023, "b": 3.956, "c": 3.975}, "sites": [["Tb", "4c", 0.1134, 0.25, 0.2326], ["Ag", "4c", 0.2499, 0.25, 0.7311], ["As", "4c", 0.0014, 0.25, 0.7077], ["As", "4c", 0.3425, 0.25, 0.232]], "relaxed_in": "r²SCAN", "starting_structure": "a calculated one from the Materials Project"}, "values": {"formation_energy_with_its_atom_put_in_its_element_eV": 0.54, "the_same_with_no_atom_moved_eV": 0.8, "element_as": "fcc Ag (space group Fm-3m)", "change_of_net_moment_without_4f_moments_muB": 0.0}, "ground_state": {"method": "r²SCAN", "program": "our DFT code", "energy_above_hull_meV_per_atom": 29, "magnetic_order_without_4f_moments": "none"}, "notes_on_the_results": {"notes": ["Relaxing moves the nearest atoms: 4 As by 0.02 Å inwards; 4 Ag by 0.21 Å inwards.", "A learned potential (PET-OMat) gave DFT its first guess, and found no other low minimum by pushing the atoms around this vacancy.", "The crystal lies above a mixture that has elemental Ag, so Ag's chemical potential in it may be above the element's, which would raise the energy by as much."]}, "run_times": {"this_property": ["The learned potential PET-OMat, relaxations of a supercell with a vacancy (79 atoms, 1 defect position): 34 s on 16 vCPUs (AMD EPYC).", "Our DFT code, r²SCAN relaxation in a fixed cell, 2 runs (12 k-points, 4 steps): 1.7 min (80 atoms) and 2.1 min (79 atoms) on 16 vCPUs (AMD EPYC).", "Our DFT code, r²SCAN single point, 5 runs: from 48 s (16 atoms, 500 k-points) to 10 min (79 atoms, 100 k-points) on 16 vCPUs (AMD EPYC), summing to 20 min.", "Our DFT code, r²SCAN single point (16 atoms, 60 k-points): 50 s on 4 vCPUs (Intel Xeon).", "Together these used 6.6 vCPU-hours.", "Its runs, timed or not, include those on the perfect crystal, but not any shared ones behind its element's energy."]}}